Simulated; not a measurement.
{"film": "amorphous InGaZnO₄ (cooled at 3 K/ps)", "defect": "an oxygen vacancy", "method": "Plane-wave PAW DFT in VASP 6.6.1, with the potentials In_d, Ga_d_GW, Zn, O and H, at 450 eV, in a periodic amorphous cell of about 72 metal atoms, made self-consistent at the one k-point (¼, ¼, ¼). Each run begins with a rough one in PBEsol, which in a charged cell gives a BRMIX warning, as it starts from neutral atoms. Every run is a single point at a structure that r²SCAN relaxed in our DFT code, in a cell that a learned potential had quenched. A defect's structure is a minimum from a search about one site. It needn't be the lowest there, nor its charge the stable one. The cell has one defect for about 100 O, and a uniform background cancels any charge. Its O are matched to the perfect film's by the least movement, which also names any vacant site, and a distance from the defect is from the nearest of that site and its H. r²SCAN and LAK are meta-GGAs, and HSE06 is a screened hybrid. A shift is a core electron's binding energy, as XPS sees it, less its element's mean in the perfect cell. An initial-state shift has no hole, and is that of the depth of r²SCAN's 1s level, for the metals too. A shift with the hole comes from the cost in total energy of taking an electron from one atom's O 1s, In 3d, Ga 2p or Zn 2p shell and out of the cell, while the valence electrons relax, without spin, and the atoms and the other core electrons are held. That cost less the 1s level's depth is set against its mean over eight O, or two atoms of that metal, drawn at random from the perfect cell, and the difference is added to the initial-state shift. A defect's cell is aligned with the perfect one on the levels of the half of the atoms that lie furthest from the defect. The atoms described are any hydroxyl's O, the nearest metal to any H on metal and, where electrons are trapped, the nearby metal or pair of metals whose spheres gain most s electrons in r²SCAN. Beside an H, those must also match the metals that hold the electrons in our DFT code. If that leaves no O or no metal, the most changed one is added, which is that within 4 Å whose 1s level the defect moves most, up or down. In, Ga and Zn count as bonded to O within 2.65, 2.35 and 2.5 Å, and to H within 2.45, 2.2 and 2.25, and H to O within 1.3.", "film's_making": "The film is modelled by 8 cubic, periodic and stoichiometric cells of 168 atoms, with no surface and no hydrogen of their own. A learned potential cooled each from a melt, at 3 K/ps from 1,900 to 700 K, at no pressure. r²SCAN relaxed the cells to zero pressure, though a cube keeps a shear stress of about 1 GPa, and aged them: it put a vacancy (neutral, and +2) or a proton at each O, or a hydride beside each metal atom, relaxed, undid that and relaxed again, and kept any form that was over 0.04 eV lower with no O–O or metal–metal bond. A wider search can still find lower ones. A sputtered or ALD film isn't made so, and its structure may differ.", "known_errors": "An initial-state shift can have the wrong sign beside a defect: in our first 450 or so defects, r²SCAN's hole added 0.4 to 1.0 eV at a hydroxyl, and took 0.3 to 1.0 eV from a metal with trapped electrons, 0.2 ± 0.1 from a hydride's metal and 0.1 ± 0.2 from an O beside a vacancy. Beside a charged defect that was alone, with no free carriers, the shifts would be roughly 0.2 eV higher for each positive charge and lower for each negative one, which can be 100% of them, and that isn't added. The few drawn atoms leave the zero of the shifts with a hole unsure by about 0.04 eV, or 8% of a shift of 0.5 eV. In five defects' cells, a cutoff of 600 eV or four k-points moved r²SCAN's shifts by at most 0.01 eV, or 2% of their mean size. Between gases, such shifts were within about 5% of those of PySCF with all electrons, though each metal had only two or three gases. No larger cell was tried, and no second code has repeated a film.", "lab_check": "Against hydroxyls' measured O 1s shifts in eight crystalline hydroxides and oxyhydroxides, r²SCAN's were 14% (0.16 eV) off on average, mostly too small, which passes our bar of 25%. LAK's and HSE06's were 12% off. In amorphous InGaZnO₄, ZnGa₂O₄ and ZnAl₂O₄, seven separations of O 1s from a metal's line, less the same in that metal's own oxide, were 92% (0.23 eV) off in r²SCAN, which misses that bar, though the sources themselves scatter by 0.1 to 0.3 eV. The shifts of metal–metal bonds in GaSe and InSe had the right sign and were 33% too small, but are too few for a test. No shift at a vacancy or a hydride was checked.", "series": "XPS shifts: oxygen vacancies in amorphous InGaZnO₄ (cooled at 3 K/ps)", "cell": {"name": "cell 6, site 148", "atoms_with_no_defect": "In24 Ga24 Zn24 O96", "side_Å": 12.9, "film's_density_g/cm³": 5.88}, "charge": "+2", "metals_about_the_vacant_site_in_the_perfect_film": "InGaZn", "atoms_within_4_Å_of_the_defect_or_described_below,_by_their_numbers_in_this_cell,_xyz_in_Å": "the vacant site: 0.00 0.00 0.00; In 13: 1.32 -1.44 0.85; O 127: 0.70 0.30 2.10; Ga 47: -1.18 -0.06 -2.09; O 115: -0.64 -2.37 0.51; Zn 56: -0.42 1.78 1.93; O 113: 0.30 -0.71 -2.84; O 147: -0.50 3.03 0.49; O 155: -1.41 1.69 -2.21; O 112: 1.98 -2.11 -1.18; O 153: 2.25 2.33 -0.29; O 103: -2.66 -0.99 -1.77; O 140: 3.35 -0.34 1.17; Ga 25: -0.89 3.21 -1.33; O 108: 0.52 -2.11 2.94; Ga 38: -1.19 -2.62 2.27; Ga 34: 3.55 1.03 -0.14; O 117: -2.19 1.48 2.62; Ga 27: 0.53 -0.46 3.81", "about_this_form": ["The film doesn't go back once this defect is undone, so its changes include a lasting rearrangement."], "atoms": [{"line": "O 1s of atom 155", "is": "the most changed O within 4 Å", "neighbours_(and_how_many_O_each_metal_has)": "Ga at 1.77 Å (3 O), Ga at 1.83 Å (4 O), Zn at 2.08 Å (5 O)", "from_the_defect_Å": 3.12, "in_the_perfect_film": "Ga at 1.81 Å (4 O), Ga at 1.82 Å (4 O), Zn at 2.01 Å (5 O)", "moved_from_there_Å": 0.32, "initial-state_shift_in_r²SCAN_eV": 0.99, "of_which_the_change_from_the_perfect_film_eV": 0.89, "shift_with_the_hole_eV": {"r²SCAN": 1.22, "LAK": 1.24, "HSE06": 1.3}}, {"line": "Ga 2p of atom 47", "is": "the most changed metal within 4 Å", "neighbours": "O at 1.77, 1.78 and 1.78 Å; nearest metal Ga at 3.05 Å", "from_the_defect_Å": 2.4, "in_the_perfect_film": "O at 1.82, 1.82, 1.86 and 1.86 Å; nearest metal Ga at 3.19 Å", "moved_from_there_Å": 0.58, "initial-state_shift_in_r²SCAN_eV": 1.63, "of_which_the_change_from_the_perfect_film_eV": 1.54, "shift_with_the_hole_eV": {"r²SCAN": 1.56, "LAK": 1.53, "HSE06": 1.76}}], "other_atoms_within_4_Å": {"columns": "the atom (and its neighbours), its distance from the defect in Å, its initial-state shift in r²SCAN, and the change in that from the perfect film, in eV", "rows": ["In 13 (6 O) 2.13 0.76 0.64", "O 127 (InGaZn) 2.24 0.15 0.64", "O 115 (InGaZn) 2.50 0.32 0.41", "Zn 56 (4 O) 2.66 0.28 0.54", "O 113 (InGa2) 2.94 1.30 0.81", "O 147 (InGaZn2) 3.11 0.47 0.00", "O 112 (In3Zn) 3.13 0.21 0.20", "O 153 (InGaZn) 3.25 -0.32 0.07", "O 103 (InGa2) 3.35 1.08 0.62", "O 140 (In2Ga2) 3.56 0.56 0.13", "Ga 25 (4 O) 3.58 0.21 0.25", "O 108 (In2Ga2) 3.66 0.37 -0.35", "Ga 38 (4 O) 3.67 0.19 0.02", "Ga 34 (4 O) 3.70 0.08 0.18", "O 117 (InGaZn, was InGaZn2) 3.72 0.23 0.50", "Ga 27 (4 O) 3.87 0.34 0.49"]}, "initial-state_shifts_in_r²SCAN_of_the_cell's_95_O": {"mean_change_from_the_perfect_film_of_the_11_within_4_Å_eV": 0.35, "greatest_eV": {"here": 1.3, "at_the_same_sites_in_the_perfect_film": 0.91}, "number_over_+0.8_eV": {"here": 4, "at_the_same_sites_in_the_perfect_film": 2}}, "rough_addition_to_the_shifts_beside_the_defect_if_it_were_alone,_with_no_background_or_free_carriers,_as_a_point_charge_in_the_film's_calculated_static_permittivity_eV": 0.4, "mean_seconds_for_one_hole_on_16_vCPUs,_with_the_last_two_starting_from_r²SCAN's_orbitals": {"the start in PBEsol": 226, "r²SCAN": 310, "LAK": 394, "HSE06": 2338}, "run_times": ["r²SCAN ground state, with core levels and field gradients, in VASP, 2 runs (167 to 168 atoms): 654 to 799 s each on 16 vCPUs (AMD EPYC, Intel Xeon).", "single points with a core hole in r²SCAN, then LAK, then HSE06, in VASP, 2 runs (167 atoms): 3,216 to 3,323 s each on 16 vCPUs (Intel Xeon).", "LAK ground state, with core levels and field gradients, in VASP (167 atoms): 856 s on 16 vCPUs (AMD EPYC).", "HSE06 ground state, with core levels and field gradients, in VASP (167 atoms): 3,747 s on 16 vCPUs (AMD EPYC)."]}